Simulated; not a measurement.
{"title": "On SrF₂(111), one Sr atom takes 2 C₂H₅ in exchange for the surface's halide", "sort": "ligand exchange", "process": "A model of a step in thermal atomic layer etching. Materials and reagents are varied systematically, so this pair needn't be a known or workable etch.", "surface": "SrF₂(111). The reacting atom is one of the top Sr atoms, chosen for its low coordination. It starts with 7 F as neighbours, of which no F is terminal.", "notation": "Each energy is that of its equation's right side less the left, so it's negative where energy is released. What isn't in square brackets is a gas.", "series": [{"series": "On fluorides and fluorinated surfaces, a metal atom takes 2 C₂H₅ in exchange for the surface's halide", "what_changes": "the surface", "here": "SrF₂(111)"}, {"series": "On the (111) face of a fluorite difluoride, a metal atom takes 2 C₂H₅ in exchange for the surface's halide", "what_changes": "the compound", "here": "SrF₂"}, {"series": "On SrF₂(111), one Sr atom takes 2 of an anionic ligand in exchange for the surface's halide", "what_changes": "the ligand", "here": "C₂H₅"}, {"series": "On SrF₂(111), one Sr atom takes one C₂H₅ after another", "what_changes": "their number", "here": 2}, {"series": "On fluorides and fluorinated surfaces, a metal atom takes as many C₂H₅ as its valence", "what_changes": "the surface", "here": "SrF₂(111)"}], "method": {"slab": "The slab was cut from the crystal, at r²SCAN+rVV10's lattice, as a stoichiometric and nonpolar one whose ending the learned potential PET-MAD chose. Both its sides were relaxed in r²SCAN+rVV10 before its lowest atoms were held. For this record DFT relaxed all but the 18 held atoms of the slab's 81 (Sr₂₇F₅₄), in a periodic cell of 12.23 by 12.23 Å at 60° (1.29 nm²) that is 27.5 Å high.", "dft": "Plane-wave PAW DFT in our DFT code, with a cutoff of 570 eV (around which the plane waves fade out), the Γ point alone, Gaussian smearing of 0.02 eV and a dipole correction. Each gas is one molecule in a box, at the same cutoff. Structures were converged on r²SCAN+rVV10's own forces, to 0.03 eV/Å unless a doubt says otherwise, by our optimiser, in which a learned potential only chooses the next point. Each energy is then a single point with a search for lower electronic states, magnetic ones included. The values in HSE06-D3(BJ), rev-vdW-DF2, RPBE and ωB97M-V are such single points on r²SCAN+rVV10's structures, and not those methods' own minima or saddles. RPBE has no dispersion term, so can put a state that dispersion binds, as it does a large adsorbed molecule, far too high.", "search": "Each changed surface was searched with the potential PET-MAD-S 1.6, learned from r²SCAN without spin, with D3(BJ) added, in 144 to 480 relaxations from random starts, short hot dynamics, ligands placed anew and hops of anions. Only forms in which every ligand is whole and bonded to the reacting atom, and no other metal atom has moved by over 1.6 Å, were counted. Those counts include a deeper search, from new starts and with more moves of anions, for the surface with 2 C₂H₅ on its Sr atom and 2 F fewer and the surface without its Sr atom and 2 F. The vacancy was also searched without the limit on moves, which gained 0.1 eV at most. Molecules' shapes and spins were searched with the learned potential OrbMol-v2. DFT relaxed the lowest one or few of each, and its own lowest is given. A lower form may exist.", "crystal": "The bulk crystal is SrF₂ in the space group Fm-3m, relaxed in r²SCAN+rVV10, with a 6×6×6 mesh of k-points."}, "known_errors": ["This sort missed our check against the temperatures at which chlorosilanes and TiCl₄ begin to etch fluoride powders, which tests only an order. Over 17 cases, the energy of an atom's whole removal from one flat face in r²SCAN+rVV10 put 28 of 38 like pairs (74%) in the measured order, where the mark was 75% and chance gives 50%. Those cases rest on seven slabs, and no other ligand or sort of surface was tested.", "A search with twice the effort and another seed led DFT to a form of one of the changed surfaces over 0.1 eV lower in 11 of 46 repeated cases (by up to 1.33 eV). Those repeats were made without any deeper search. On halides, slabs with 1.5 to 2.1 times the atoms changed 12 cases' energies by 0.076 eV on average (2.1% of their mean size), and by at most 0.22. VASP, on the same structures and where it found the same total moments, changed 26 cases' energies by 0.035 eV on average (1.3% of their mean size), and by at most 0.18. A finer k-mesh changed 24 cases' energies by 0.007 eV on average (0.2% of their mean size), and by at most 0.08.", "With two or more ligands on the atom, one search alone can miss a far lower form. ", "Molecules and crystals passed our check of the changes between like cases, against measured or tabulated enthalpies, which include the vibrations that these energies lack. r²SCAN+rVV10's mean errors, with their shares of the enthalpies' mean size, were 0.17 eV (5%) for 19 sublimations of halides, 0.10 eV (9%) for 13 gaseous dimers and adducts, 0.31 eV (33%) for 9 gas reactions that each exchange two to four F for Cl (half of it from InF₃ alone) and 0.33 eV (35%) for 4 reactions that form gaseous acetylacetonates. In the first two groups its values mostly lie above the enthalpies. On r²SCAN+rVV10's structures the four shares were 4, 8, 50 and 52% in HSE06-D3(BJ); 11, 10, 39 and 46% in rev-vdW-DF2; 43, 42, 41 and 53% in RPBE; 4, 5, 35 and 24% in ωB97M-V.", "Energies are electronic ones, extrapolated to no smearing, with no zero-point, thermal or entropy terms and no spin–orbit coupling. They hold for this slab and coverage, and the slab's size wasn't varied for this case.", "These are differences between minima. No barrier was calculated, nor any decomposition of the ligands, and each gas is the one written molecule, though some would condense or form larger ones."], "values": [{"quantity": "energy to take up the last ligand from its acid", "definition": "[the surface with 1 C₂H₅ on its Sr atom and 1 F fewer] + C₂H₆ → [the surface with 2 C₂H₅ on its Sr atom and 2 F fewer] + HF", "eV": {"r²SCAN+rVV10": 3.31, "HSE06-D3(BJ)": 3.15, "rev-vdW-DF2": 3.27, "RPBE": 3.59, "ωB97M-V": 3.24}, "agreement": "The 4 methods with dispersion agree on the sign, and span 0.16 eV, or 5% of r²SCAN+rVV10's value. RPBE, without dispersion, has the same sign as r²SCAN+rVV10."}, {"quantity": "energy for the atom to leave with its ligands", "definition": "[the surface with 2 C₂H₅ on its Sr atom and 2 F fewer] → [the surface without its Sr atom and 2 F] + Sr(C₂H₅)₂", "eV": {"r²SCAN+rVV10": 5.97, "HSE06-D3(BJ)": 5.97, "rev-vdW-DF2": 5.35, "RPBE": 3.68, "ωB97M-V": 6.15}, "agreement": "The 4 methods with dispersion agree on the sign, and span 0.80 eV, or 13% of r²SCAN+rVV10's value. RPBE, without dispersion, has the same sign as r²SCAN+rVV10."}, {"quantity": "energy for the atom to leave as its plain halide", "definition": "[the starting surface] → [the surface without its Sr atom and 2 F] + SrF₂", "eV": {"r²SCAN+rVV10": 6.8, "HSE06-D3(BJ)": 6.65, "rev-vdW-DF2": 6.22, "RPBE": 5.05, "ωB97M-V": 6.88}, "agreement": "The 4 methods with dispersion agree on the sign, and span 0.66 eV, or 10% of r²SCAN+rVV10's value. RPBE, without dispersion, has the same sign as r²SCAN+rVV10."}, {"quantity": "energy of the whole removal from this site", "definition": "[the starting surface] + 2 C₂H₆ → [the surface without its Sr atom and 2 F] + Sr(C₂H₅)₂ + 2 HF", "eV": {"r²SCAN+rVV10": 12.59, "HSE06-D3(BJ)": 12.28, "rev-vdW-DF2": 11.89, "RPBE": 10.81, "ωB97M-V": 12.64}, "agreement": "The 4 methods with dispersion agree on the sign, and span 0.75 eV, or 6% of r²SCAN+rVV10's value. RPBE, without dispersion, has the same sign as r²SCAN+rVV10."}, {"quantity": "energy of the whole removal from the bulk crystal", "definition": "[one Sr atom's share of the bulk crystal] + 2 C₂H₆ → Sr(C₂H₅)₂ + 2 HF", "eV": {"r²SCAN+rVV10": 10.43, "HSE06-D3(BJ)": 10.21, "rev-vdW-DF2": 9.87, "RPBE": 9.05, "ωB97M-V": 10.4}, "agreement": "The 4 methods with dispersion agree on the sign, and span 0.56 eV, or 5% of r²SCAN+rVV10's value. RPBE, without dispersion, has the same sign as r²SCAN+rVV10."}, {"quantity": "energy to take up the last ligand from another reagent", "definition": "[the surface with 1 C₂H₅ on its Sr atom and 1 F fewer] + Zn(C₂H₅)₂ → [the surface with 2 C₂H₅ on its Sr atom and 2 F fewer] + ZnF(C₂H₅)", "eV": {"r²SCAN+rVV10": 1.99, "HSE06-D3(BJ)": 1.93, "rev-vdW-DF2": 2.0, "RPBE": 2.31, "ωB97M-V": 1.97}, "agreement": "The 4 methods with dispersion agree on the sign, and span 0.07 eV, or 4% of r²SCAN+rVV10's value. RPBE, without dispersion, has the same sign as r²SCAN+rVV10."}, {"quantity": "energy of the whole removal from this site by that reagent", "definition": "[the starting surface] + 2 Zn(C₂H₅)₂ → [the surface without its Sr atom and 2 F] + Sr(C₂H₅)₂ + 2 ZnF(C₂H₅)", "eV": {"r²SCAN+rVV10": 9.95, "HSE06-D3(BJ)": 9.85, "rev-vdW-DF2": 9.36, "RPBE": 8.25, "ωB97M-V": 10.11}, "agreement": "The 4 methods with dispersion agree on the sign, and span 0.75 eV, or 8% of r²SCAN+rVV10's value. RPBE, without dispersion, has the same sign as r²SCAN+rVV10."}], "notes": ["In the search for the surface with 2 C₂H₅ on its Sr atom and 2 F fewer, the learned potential met a form 1.38 eV below its own lowest, in which a ligand broke up or bonded to another atom than a metal's, and which DFT didn't calculate. That potential is unreliable where electrons pass to such a metal: it put a hydride on ZrF₄ 2.2 eV lower with its H moved to an F, which in r²SCAN+rVV10 is 2.7 eV higher.", "With 2 C₂H₅, a form with a ligand on a neighbouring atom may lie lower."], "states": {"about": "All of these are r²SCAN+rVV10's, unless a key names another method. An atom's number is its place in the cell, and a bonded neighbour is any atom within about 1.3 times the sum of the covalent radii. A slab's gap and edges are those of the whole thin slab at its k-points, surface states and underside included, so they aren't the material's own. Where a molecule has no bound empty level, its LUMO is a state of its box. The dipole is the whole cell's, and is positive where its positive end is on top. Numbers differ from state to state. Positions are those of the reacting atom, its ligands and their bonded neighbours, or of the atoms around a vacancy, with the vacuum along +z.", "each": [{"state": "the starting surface", "formula": "Sr₂₇F₅₄", "bonded_neighbours_Å": {"Sr21": "F45 2.47, F70 2.49, F71 2.49, F65 2.49, F43 2.50, F63 2.50, F44 2.50"}, "bonds_that_tie_it_to_the_surface_Å": {"Sr21": [2.47, 2.49, 2.49, 2.49, 2.5, 2.5, 2.5]}, "bader_charges_e": {"Sr21": 1.72}, "gap_eV": {"r²SCAN+rVV10": 7.2, "HSE06-D3(BJ)": 8.32}, "band_edges_from_the_vacuum_eV": {"r²SCAN+rVV10": {"highest_filled": -8.15, "lowest_empty": -0.95}, "HSE06-D3(BJ)": {"highest_filled": -9.22, "lowest_empty": -0.9}}, "dipole_e_Å": 0.0, "positions_Å": "Sr21 10.19 3.53 13.45; F43 10.19 1.17 12.61; F44 12.23 4.70 12.61; F45 10.19 3.53 10.98; F63 8.15 4.70 12.61; F65 12.23 2.35 14.26; F70 10.19 5.88 14.25; F71 8.15 2.35 14.26"}, {"state": "the surface with 1 C₂H₅ on its Sr atom and 1 F fewer", "formula": "Sr₂₇C₂H₅F₅₃", "other_starts_relaxed_by_dft_lie_higher_by_eV": [0.0, 0.0, 0.1], "bonded_neighbours_Å": {"Sr21": "F45 2.48, F65 2.48, F70 2.48, F43 2.48, F44 2.49, F63 2.49, H83 2.71, H84 2.72, C81 2.84"}, "bonds_that_tie_it_to_the_surface_Å": {"Sr21": [2.48, 2.48, 2.48, 2.48, 2.49, 2.49]}, "ligands'_bonds_to_metal_atoms_Å": ["C₂H₅: C81–Sr20 2.87, C81–Sr21 2.84, C81–Sr22 2.87"], "rise_from_its_starting_place_Å": 0.0, "bader_charges_e": {"Sr21": 1.7, "C81": -0.49, "sum over the ligands": -0.79}, "gap_eV": {"r²SCAN+rVV10": 3.64, "HSE06-D3(BJ)": 4.25}, "dipole_e_Å": -0.07}, {"state": "the surface with 2 C₂H₅ on its Sr atom and 2 F fewer", "formula": "Sr₂₇C₄H₁₀F₅₂", "other_starts_relaxed_by_dft_lie_higher_by_eV": [0.0, 0.0, 0.01], "bonded_neighbours_Å": {"Sr21": "F43 2.48, F45 2.49, F63 2.49, F44 2.49, F69 2.49, H84 2.74, H93 2.74, C80 2.88, C87 2.88, C88 3.27, C81 3.27"}, "bonds_that_tie_it_to_the_surface_Å": {"Sr21": [2.48, 2.49, 2.49, 2.49, 2.49]}, "ligands'_bonds_to_metal_atoms_Å": ["C₂H₅: C80–Sr21 2.88, C80–Sr25 2.86, C80–Sr27 2.83", "C₂H₅: C87–Sr19 2.86, C87–Sr21 2.88, C87–Sr24 2.83"], "rise_from_its_starting_place_Å": 0.02, "bader_charges_e": {"Sr21": 1.67, "C80": -0.49, "C87": -0.49, "sum over the ligands": -1.57}, "gap_eV": {"r²SCAN+rVV10": 3.58, "HSE06-D3(BJ)": 4.18}, "band_edges_from_the_vacuum_eV": {"r²SCAN+rVV10": {"highest_filled": -4.69, "lowest_empty": -1.1}, "HSE06-D3(BJ)": {"highest_filled": -5.25, "lowest_empty": -1.07}}, "dipole_e_Å": -0.15, "positions_Å": "Sr19 6.11 3.53 13.45; Sr21 10.19 3.54 13.46; Sr24 8.15 -0.02 13.45; Sr25 14.27 3.53 13.45; Sr27 12.23 -0.02 13.45; F43 10.19 1.20 12.62; F44 12.23 4.68 12.62; F45 10.19 3.53 10.98; F63 8.15 4.68 12.62; F69 10.19 5.90 14.23; C80 12.25 2.31 15.05; C81 12.26 3.54 15.99; H82 11.39 1.69 15.38; H83 13.12 1.68 15.36; H84 11.42 4.22 15.82; H85 12.23 3.30 17.06; H86 13.15 4.17 15.86; C87 8.13 2.31 15.06; C88 8.12 3.53 15.99; H89 7.25 1.69 15.35; H90 8.98 1.68 15.38; H91 7.24 4.18 15.85; H92 8.13 3.30 17.06; H93 8.97 4.21 15.83"}, {"state": "C₂H₆", "formula": "C₂H₆", "bonded_neighbours_Å": {"H1": "C2 1.09"}, "bader_charges_e": {"H1": -0.02, "C2": 0.06}}, {"state": "HF", "formula": "HF", "bonded_neighbours_Å": {"H1": "F2 0.92"}, "bader_charges_e": {"H1": 0.72, "F2": -0.72}}, {"state": "the surface without its Sr atom and 2 F", "formula": "Sr₂₆F₅₂", "other_starts_relaxed_by_dft_lie_higher_by_eV": [0.28, 0.48], "bonded_neighbours_Å": {"F62": "Sr20 2.35, Sr19 2.44, Sr18 2.46", "F42": "Sr26 2.36, Sr23 2.44, Sr8 2.46", "F43": "Sr21 2.41, Sr24 2.41, Sr9 2.51", "F44": "Sr9 2.38, Sr18 2.38, Sr8 2.38", "F68": "Sr19 2.34, Sr23 2.34", "Sr20": "F62 2.35, F50 2.39, F51 2.41, F69 2.43, F52 2.46, F65 2.49", "Sr26": "F42 2.36, F50 2.38, F53 2.41, F63 2.43, F56 2.46, F65 2.48", "Sr24": "F58 2.36, F61 2.40, F43 2.41, F67 2.44, F56 2.46, F64 2.47"}, "gap_eV": {"r²SCAN+rVV10": 5.98, "HSE06-D3(BJ)": 7.01}, "dipole_e_Å": 0.24, "positions_Å": "Sr20 8.00 7.05 13.36; Sr24 8.29 14.25 13.37; Sr26 6.03 10.44 13.36; F42 4.12 11.61 12.62; F43 6.28 15.40 12.67; F44 10.20 3.54 10.73; F62 8.04 4.81 12.62; F68 7.66 2.07 14.63"}, {"state": "Sr(C₂H₅)₂", "formula": "SrC₄H₁₀", "other_starts_relaxed_by_dft_lie_higher_by_eV": [0.0], "bonded_neighbours_Å": {"Sr1": "C9 2.48, C2 2.48, C10 2.79, C3 2.79, H15 2.74, H6 2.74"}, "bader_charges_e": {"Sr1": 1.47, "C2": -0.43, "C9": -0.43}, "homo_lumo_gap_eV": {"r²SCAN+rVV10": 2.25, "HSE06-D3(BJ)": 2.55}, "positions_Å": "Sr1 9.31 9.33 9.10; C2 7.65 7.63 8.37; C3 8.05 8.07 6.95; H4 7.89 6.57 8.50; H5 6.57 7.74 8.50; H6 9.12 7.93 6.76; H7 7.55 7.57 6.12; H8 7.84 9.15 6.77; C9 11.52 8.36 9.66; C10 11.02 8.41 11.11; H11 12.46 8.91 9.57; H12 11.73 7.32 9.39; H13 10.78 9.44 11.43; H14 11.70 8.04 11.89; H15 10.09 7.83 11.25"}, {"state": "SrF₂", "formula": "SrF₂", "bonded_neighbours_Å": {"Sr1": "F3 2.11, F2 2.11"}, "bader_charges_e": {"Sr1": 1.68, "F3": -0.84}}, {"state": "Zn(C₂H₅)₂", "formula": "ZnC₄H₁₀", "bonded_neighbours_Å": {"Zn1": "C2 1.93, C9 1.93"}, "bader_charges_e": {"Zn1": 0.78, "C9": -0.31}}, {"state": "ZnF(C₂H₅)", "formula": "ZnC₂H₅F", "bonded_neighbours_Å": {"Zn1": "F2 1.74, C3 1.90"}, "bader_charges_e": {"Zn1": 0.99, "F2": -0.72, "C3": -0.27}}]}, "run_times": ["r²SCAN+rVV10 relaxation in our DFT code, with the learned potential PET-MAD choosing the steps, 15 runs (78 to 93 atoms): 25 to 191 s each on 16 vCPUs (AMD EPYC, Intel Xeon).", "r²SCAN+rVV10 single point in our DFT code, with a search for lower electronic states, 15 runs (78 to 93 atoms): 33 to 126 s each on 16 vCPUs (AMD EPYC, AMD EPYC 9755, Intel Xeon).", "search for low forms with the learned potential PET-MAD and D3(BJ), 7 runs (78 to 93 atoms): 1,059 to 2,595 s each on 16 vCPUs (AMD EPYC, Intel Xeon).", "search for low forms with the learned potential PET-MAD and D3(BJ) (81 atoms): 1,567 s on 32 vCPUs (AMD EPYC).", "rev-vdW-DF2 single point in our DFT code, with a search for lower electronic states, 5 runs (78 to 93 atoms): 29 to 81 s each on 16 vCPUs (AMD EPYC, Intel Xeon).", "RPBE single point in our DFT code, with a search for lower electronic states, 5 runs (78 to 93 atoms): 20 to 45 s each on 16 vCPUs (AMD EPYC).", "HSE06-D3(BJ) single point in our DFT code, with a search for lower electronic states, 3 runs (78 to 81 atoms): 13 to 14 s each on one H200.", "ωB97M-V single point in our DFT code, with a search for lower electronic states, 2 runs (78 to 81 atoms): 20 to 23 s each on one H200.", "HSE06-D3(BJ) single point in our DFT code, with a search for lower electronic states (87 atoms): 15 s on one H100.", "ωB97M-V single point in our DFT code, with a search for lower electronic states, 2 runs (78 to 87 atoms): 22 to 41 s each on one H100.", "HSE06-D3(BJ) single point in our DFT code, with a search for lower electronic states (93 atoms): 342 s on 16 vCPUs (AMD EPYC 9755).", "ωB97M-V single point in our DFT code, with a search for lower electronic states (93 atoms): 911 s on 16 vCPUs (AMD EPYC).", "search for a molecule's low forms with the learned potential OrbMol-v2, 6 runs (2 to 15 atoms): 8 to 66 s each on 8 vCPUs (AMD EPYC, Intel Xeon).", "r²SCAN+rVV10 relaxation of a molecule in our DFT code, with the learned potential OrbMol-v2 choosing the steps, 7 runs (2 to 15 atoms): 12 to 40 s each on 16 vCPUs (AMD EPYC).", "r²SCAN+rVV10 single point of a molecule in our DFT code, with a search for lower electronic states, 7 runs (2 to 15 atoms): 29 to 224 s each on 8 vCPUs (AMD EPYC, Intel Xeon).", "rev-vdW-DF2 single point of a molecule in our DFT code, with a search for lower electronic states, 6 runs (2 to 15 atoms): 18 to 140 s each on 8 vCPUs (AMD EPYC, Intel Xeon).", "RPBE single point of a molecule in our DFT code, with a search for lower electronic states, 6 runs (2 to 15 atoms): 9 to 91 s each on 8 vCPUs (AMD EPYC, Intel Xeon).", "HSE06-D3(BJ) single point of a molecule in our DFT code, with a search for lower electronic states, 3 runs (2 to 8 atoms): 19 to 25 s each on 8 vCPUs (AMD EPYC).", "ωB97M-V single point of a molecule in our DFT code, with a search for lower electronic states, 3 runs (2 to 8 atoms): 65 to 75 s each on 8 vCPUs (AMD EPYC).", "HSE06-D3(BJ) single point of a molecule in our DFT code, with a search for lower electronic states (15 atoms): 11 s on one H100.", "ωB97M-V single point of a molecule in our DFT code, with a search for lower electronic states (15 atoms): 21 s on one H100.", "HSE06-D3(BJ) single point of a molecule in our DFT code, with a search for lower electronic states, 2 runs (9 to 15 atoms): 10 to 13 s each on one H200.", "ωB97M-V single point of a molecule in our DFT code, with a search for lower electronic states, 2 runs (9 to 15 atoms): 15 to 20 s each on one H200.", "r²SCAN+rVV10 single point of the bulk crystal in our DFT code, with a search for lower electronic states (3 atoms): 4 s on 16 vCPUs (AMD EPYC).", "rev-vdW-DF2 single point of the bulk crystal in our DFT code, with a search for lower electronic states (3 atoms): 4 s on 16 vCPUs (AMD EPYC).", "RPBE single point of the bulk crystal in our DFT code, with a search for lower electronic states (3 atoms): 3 s on 16 vCPUs (AMD EPYC).", "HSE06-D3(BJ) single point of the bulk crystal in our DFT code, with a search for lower electronic states (3 atoms): 30 s on 16 vCPUs (AMD EPYC).", "ωB97M-V single point of the bulk crystal in our DFT code, with a search for lower electronic states (3 atoms): 18 s on one H200."]}